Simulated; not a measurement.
{"formula": "MnCr2O4", "space_group": "Pnma", "property": "effective masses", "method": {"name": "r²SCAN+U without spin–orbit coupling or phonons, as the bare bands' conductivity masses, averaged over each edge's carriers at 300 K", "program": "The DFT code and BoltzTraP2 26.3.1"}, "notes": ["A carrier's mass is the harmonic mean over directions.", "The distance to the next band is the least at one k-point, among the states within 0.1 eV of the edge.", "The masses are averaged over magnetic domains.", "The moments are held in their order, which a real crystal may have lost at 300 K. Another order, even of nearly the same energy, can halve or double a heavy mass.", "These masses can depend strongly on the U, and with the same U two codes differed by a quarter in one of our tests. Real carriers in such a crystal may hop as small polarons, which are left out.", "The remaining notes are on the crystal's structure and ground state.", "In our tests on oxides, the gap in r²SCAN with a U missed measured ones by 0.5 eV on average, and was about as often too wide as too narrow.", "r²SCAN+U can choose the wrong magnetic order, or give one to a crystal that really has none."], "caution": "Some of these results are doubtful; see the notes after them.", "values": {"electron_mass_mₑ": 2.6, "electron_masses_by_direction_mₑ": {"along b": 1.6, "along a": 2.5, "along c": 7.3}, "electron_density_of_states_mass_mₑ": 4.6, "effective_density_of_conduction_states_at_300_K_per_cm3": 2.5e+20, "distance_to_the_next_conduction_band_of_its_spin_eV": 0.0, "hole_mass_mₑ": 9.3, "hole_masses_by_direction_mₑ": {"along c": 6.9, "along b": 7.4, "along a": 24}, "hole_density_of_states_mass_mₑ": 9.9, "effective_density_of_valence_states_at_300_K_per_cm3": 7.8e+20, "distance_to_the_next_valence_band_of_its_spin_eV": 0.0}, "structure": {"cell": {"a": 8.993, "b": 2.902, "c": 10.441}, "sites": [["Mn", "4c", 0.2422, 0.25, 0.1583], ["Cr", "4c", 0.0552, 0.25, 0.3832], ["Cr", "4c", 0.0903, 0.25, 0.9008], ["O", "4c", 0.0903, 0.25, 0.5712], ["O", "4c", 0.3014, 0.25, 0.8308], ["O", "4c", 0.3818, 0.25, 0.5345], ["O", "4c", 0.4582, 0.25, 0.2843]], "relaxed_in": "r²SCAN+U (U = 1.7 eV on Mn and 1 eV on Cr)", "starting_structure": "a calculated one from the Open Quantum Materials Database"}, "ground_state": {"method": "r²SCAN+U", "program": "dft", "energy_above_hull_meV_per_atom": 75, "magnetic_order": "antiferromagnetic"}, "notes_on_the_results": {"notes": ["The magnetic cell is twice as large as the crystal's primitive cell. That folds the bands, so the next band can be the same one, brought from another wavevector.", "The remaining notes are on the crystal's structure and ground state.", "The crystal lies 75 meV per atom above another structure of this formula, a measured one (COD 9012051) in space group Fd-3m."], "on_the_method": {"known_error": "We have no test on magnets or on bands as narrow as its holes', whose masses depend strongly on the functional and the U, and whose real carriers often hop as small polarons."}}, "run_times": {"this_property": ["r²SCAN+U single point with band energies, 10 runs (56 atoms, 84 k-points, spin-polarised): from 89 s (bands at 2 k-points) to 5.8 min (bands at 160 k-points) on 16 vCPUs, summing to 40 min.", "BoltzTraP2, band interpolation and Boltzmann transport (56 atoms, 48 bands, 486 irreducible k-points): 12 s on 4 vCPUs (AMD EPYC).", "Together these used 11 vCPU-hours."]}}